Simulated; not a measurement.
{"formula": "Cd2TeSe", "space_group": "I-42d", "property": "Seebeck coefficient against doping and temperature", "of": {"carriers": "holes"}, "method": {"name": "Boltzmann equation at a constant relaxation time, on HSE06's bands with spin–orbit coupling, as our own script fitted them to its levels and r²SCAN's", "program": "The DFT code and BoltzTraP2 26.3.1", "known_error": "In our tests on 16 doped crystals with gaps under 1 eV in r²SCAN, it missed 66 measured coefficients by 20 μV/K in the median, and nine in ten by under 70."}, "notes": ["BoltzTraP2 interpolated the bands from 121 k-points that symmetry leaves distinct, and misses further points near the edges by about 1 meV.", "Each mass is that of one parabolic band with as many holes and the same conductivity or Seebeck coefficient.", "The values without an axis are for grains of all orientations side by side.", "While one sign of carrier conducts, the coefficient depends on how the relaxation time changes with energy, and not on its length. The second set of values has scattering in proportion to the density of states, which in doped crystals missed measurements by more, nearly always falling short, and sometimes had the wrong sign.", "The highest power factor is sought among the dopings of 10¹⁷ to 10²¹ per cm³ that give the coefficient the carriers' own sign, and leave the Fermi level within 0.5 eV of the gap.", "Doping only moves the Fermi level in the static crystal's bands, which is crude at 10²¹ per cm³. Phonon drag and polarons are left out, and whether the crystal can be so doped or so heated isn't calculated.", "The remaining notes are on the crystal's structure and ground state.", "Without spin–orbit coupling, a narrow gap in r²SCAN+rVV10 of a compound of Sb, Te, Hg or Tl can be too wide as well as too narrow.", "With spin–orbit coupling a gap in r²SCAN+rVV10 is usually too narrow, so it needn't be nearer the real one than the gap without."], "values": {"net_doping_per_cm3": [1e+18, 1e+19, 1e+20, 1e+21], "seebeck_coefficient_microvolt_per_K": {"300 K": [469, 280, 124, 36], "600 K": [583, 387, 203, 73], "900 K": [646, 449, 258, 104]}, "seebeck_coefficient_with_scattering_by_density_of_states_microvolt_per_K": {"300 K": [351, 178, 74, 11], "600 K": [492, 299, 136, 27], "900 K": [552, 367, 184, 46]}, "seebeck_coefficient_by_axis_microvolt_per_K": {"a": {"300 K": [482, 290, 124, 36], "600 K": [586, 389, 203, 71], "900 K": [646, 448, 256, 100]}, "c": {"300 K": [448, 264, 122, 37], "600 K": [578, 382, 203, 77], "900 K": [647, 450, 260, 112]}}, "conductivity_over_relaxation_time_1e18_per_ohm_m_s": {"300 K": [0.044, 0.43, 4.0, 32], "600 K": [0.039, 0.39, 3.8, 31], "900 K": [0.036, 0.36, 3.5, 30]}, "conductivity_over_relaxation_time_by_axis_1e18_per_ohm_m_s": {"a": {"300 K": [0.041, 0.41, 4.0, 32], "600 K": [0.038, 0.38, 3.7, 31], "900 K": [0.036, 0.36, 3.5, 29]}, "c": {"300 K": [0.051, 0.48, 4.0, 33], "600 K": [0.041, 0.41, 3.9, 33], "900 K": [0.038, 0.37, 3.6, 32]}}, "undoped_seebeck_coefficient_microvolt_per_K": {"900 K": -517}, "undoped_seebeck_coefficient_with_scattering_by_density_of_states_microvolt_per_K": {"900 K": -712}, "undoped_seebeck_coefficient_by_axis_microvolt_per_K": {"a": {"900 K": -520}, "c": {"900 K": -510}}, "undoped_conductivity_over_relaxation_time_1e18_per_ohm_m_s": {"900 K": 0.0016}, "undoped_conductivity_over_relaxation_time_by_axis_1e18_per_ohm_m_s": {"a": {"900 K": 0.0016}, "c": {"900 K": 0.0017}}, "undoped_carriers_of_each_sign_per_cm3": {"900 K": 6500000000000000.0}, "fermi_level_below_the_valence_band_top_eV": {"300 K": [-0.06, 0.0, 0.09, 0.32], "600 K": [-0.2, -0.08, 0.06, 0.31], "900 K": [-0.37, -0.19, 0.01, 0.29]}, "conductivity_mass_in_electron_masses": {"300 K": [0.64, 0.65, 0.71, 0.88], "600 K": [0.72, 0.72, 0.75, 0.9], "900 K": [0.78, 0.78, 0.8, 0.94]}, "seebeck_mass_in_electron_masses": {"300 K": [0.83, 0.87, 1.0, 1.2], "600 K": [1.0, 1.0, 1.1, 1.3], "900 K": [1.1, 1.1, 1.1, 1.3]}, "highest_power_factor_over_relaxation_time_1e10_W_per_m_K2_s": {"300 K": 6.1, "600 K": 18, "900 K": 33}, "doping_at_that_power_factor_per_cm3": {"300 K": 1e+20, "600 K": 3e+20, "900 K": 6e+20}, "seebeck_coefficient_at_that_power_factor_microvolt_per_K": {"300 K": 117, "600 K": 122, "900 K": 129}, "gap_of_these_bands_eV": 1.27}, "structure": {"cell": {"a": 6.308, "c": 12.609}, "sites": [["Cd", "8d", 0.2721, 0.25, 0.125], ["Te", "4a", 0, 0, 0], ["Se", "4b", 0, 0, 0.5]], "relaxed_in": "r²SCAN+rVV10", "starting_structure": "a calculated one from the Alexandria database"}, "ground_state": {"method": "r²SCAN+rVV10", "program": "dft", "energy_above_hull_meV_per_atom": 7, "magnetic_order": "none"}, "notes_on_the_results": {"notes": ["The bands are r²SCAN's, corrected by a fit to HSE06's own levels at 35 k-points. Near the edges the fit misses a point that is left out of it by about 2 meV, on average.", "The bands have a gap of 1.27 eV, against a gap of 0.90 eV in r²SCAN with spin–orbit coupling.", "Within 0.3 eV of their top, the valence bands have maxima at Γ (one valley) and at Γ (one valley, 0.04 eV lower).", "The undoped values hang on the gap, and the coefficient above all on the assumption that electrons and holes have the same relaxation time. At 900 K they hold only for a perfect crystal, since a real one's defects can outnumber so few carriers. At 300 and 600 K the gap is too wide for the sums to give them."]}, "run_times": {"this_property": ["r²SCAN single point, 2 runs (8 atoms): 8 s (36 k-points) and 12 s (147 k-points) on 4 vCPUs (AMD EPYC).", "r²SCAN single point with band energies, 2 runs (8 atoms, 36 k-points): 9 s (bands at 3 k-points) and 13 s (bands at 39 k-points) on 4 vCPUs (AMD EPYC).", "r²SCAN+SOC single point with band energies, 4 runs (8 atoms, 36 k-points): from 17 s (bands at 17 k-points) to 30 s (bands at 47 k-points) on 16 vCPUs, summing to 86 s.", "r²SCAN+SOC single point with band energies (8 atoms, 36 k-points, bands at 5 k-points): 29 s on 4 vCPUs (AMD EPYC).", "Gaussian-process model of a hybrid's correction to the bands, 3 runs: 1 to 2 s each on 4 vCPUs (Intel Xeon), summing to 5 s.", "HSE06+SOC single point with band energies, 2 runs (8 atoms, 16 k-points, light settings): 3.7 min (bands at 12 k-points) and 5.3 min (bands at 18 k-points) on 16 vCPUs.", "BoltzTraP2, band interpolation and Boltzmann transport (8 atoms, 8 bands, 121 irreducible k-points): 11 s on 4 vCPUs (Intel Xeon).", "BoltzTraP2, band interpolation and search for valleys (8 atoms, 8 bands, 121 irreducible k-points): 10 s on 4 vCPUs (Intel Xeon).", "Together these used 2.9 vCPU-hours."]}}